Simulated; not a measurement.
{"formula": "Ba3Mg2Au4", "space_group": "C2/m", "property": "electric field gradients and quadrupole couplings", "method": {"name": "r²SCAN", "program": "dft", "known_error": "These runs use's own PAW data, which differ from the ground state's."}, "notes": ["The gradients are for atoms at rest. Vzz is the tensor's principal value of largest size. A coupling is the size of eQVzz/h, for the isotope's tabulated quadrupole moment Q (Stone, IAEA, INDC(NDS)-0833, 2021). A site's number counts its element's sites in the structure's order.", "Spin–orbit coupling is left out, which can move the gradients at and beside Au. In our tests it moved some heavy elements' by next to nothing, and Bi's in Bi₂Se₃ by over half."], "caution": "Some of these results are doubtful; see the notes after them.", "structure": {"cell": {"a": 12.99, "b": 4.65, "c": 9.555, "beta": 114.09}, "sites": [["Ba", "2a", 0, 0, 0], ["Ba", "4i", 0.3783, 0, 0.3002], ["Mg", "4i", 0.3169, 0, 0.647], ["Au", "4i", 0.0977, 0, 0.4137], ["Au", "4i", 0.2866, 0, 0.9222]], "relaxed_in": "r²SCAN", "starting_structure": "a calculated one from the Alexandria database"}, "values": {"sites": {"Ba1": {"Vzz_1e21_V_per_m2": -4.63, "asymmetry": 0.23, "isotope": "137Ba", "quadrupole_coupling_size_MHz": 26.4, "highest_NQR_line_MHz": 13.3}, "Ba2": {"Vzz_1e21_V_per_m2": -3.05, "asymmetry": 0.23, "isotope": "137Ba", "quadrupole_coupling_size_MHz": 17.4, "highest_NQR_line_MHz": 8.76}, "Mg": {"Vzz_1e21_V_per_m2": -0.42, "asymmetry": 0.66, "isotope": "25Mg", "quadrupole_coupling_size_MHz": 2.04, "highest_NQR_line_MHz": 0.571}, "Au1": {"Vzz_1e21_V_per_m2": 5.5, "asymmetry": 0.68, "Vzz_axis": "at 86° to its shortest bond (to Mg)", "isotope": "197Au", "quadrupole_coupling_size_MHz": 72.8, "highest_NQR_line_MHz": 39.1}, "Au2": {"Vzz_1e21_V_per_m2": 21.1, "asymmetry": 0.93, "Vzz_axis": "at 73° to its shortest bond (to Mg)", "isotope": "197Au", "quadrupole_coupling_size_MHz": 280, "highest_NQR_line_MHz": 159}}}, "ground_state": {"method": "r²SCAN", "program": "dft", "energy_above_hull_meV_per_atom": 40, "magnetic_order": "none"}, "notes_on_the_results": {"notes": ["By Löwdin's projections in the DFT code, Au1's d orbitals hold 9.78 electrons, and dxy + dx²−y² − (dxz + dyz)/2 − dz² is 0.00, with z along the axis of Vzz; Au2's d orbitals hold 9.74 electrons, and dxy + dx²−y² − (dxz + dyz)/2 − dz² is +0.01, with z along the axis of Vzz. These counts move charge from anions to cations, so they compare only between sites with like neighbours, and to about 0.03 electron. A positive imbalance makes Vzz more positive, but uneven p orbitals, which aren't counted, often outweigh it.", "The gradient at Au1 and Au2 is less sure than the known error says. Those of linear gold(I) were 11 to 38% too small, and those of square-planar gold(III) up to 1.9 mm/s off, most of all where the measured one is near zero.", "At Ba1, Ba2 and Mg, a coarser mesh of k-points may change the gradient by up to a quarter, or by 0.04 × 10²¹ V/m² where it is small.", "Where the asymmetry is near 1, Vzz's sign and axis say little."]}, "run_times": {"this_property": ["r²SCAN single point with electric field gradients (9 atoms, 1,617 k-points): 51 s on 16 vCPUs (Intel Xeon).", "r²SCAN single point with electric field gradients on a coarser k-mesh as a check (9 atoms, 735 k-points): 2.9 min on 4 vCPUs (Intel Xeon).", "r²SCAN single point (9 atoms, 432 k-points): 17 s on 16 vCPUs (AMD EPYC).", "Together these used 30 vCPU-minutes."]}}